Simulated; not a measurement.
{"formula": "Sr3(BO3)2", "space_group": "Pnnm", "property": "relaxed structure and formation energy", "method": {"name": "r²SCAN", "program": "dft", "known_error": "On oxides and halides in our tests, it missed measured formation enthalpies by 0.07 eV per atom and volumes by 1% on average. Its competing phases and elements may have used any of our builds. Put on one zero, their energies agreed within 0.13 meV per atom in nine of ten, but about one magnetic run in fifty ended in another state."}, "notes": ["A learned potential took the relaxation's first steps, and DFT finished it. No distortion of lower symmetry was looked for, except any that an order of spins or orbitals brings, so the crystal may be unstable against one.", "The hull is built from a list of measured and predicted phases of these elements, in the same method. Most of those were relaxed by a learned potential and then loosely by DFT, which in a few left the potential's cell as it was.", "A label such as Sr1 counts that element's sites, in the structure's order.", "The formation energy is relative to fcc Sr (ferromagnetic in r²SCAN, unlike the real metal; the moments lower that metal by about 8 meV per Sr atom), α-rhombohedral B and O₂ molecules.", "The gap in r²SCAN is typically 20 to 30% too narrow, by our tests."], "structure": {"cell": {"a": 5.011, "b": 6.572, "c": 9.711}, "sites": [["Sr", "2a", 0, 0, 0], ["Sr", "4f", 0, 0.5, 0.188], ["B", "4g", 0.4686, 0.2622, 0], ["O", "4g", 0.265, 0.6856, 0], ["O", "8h", 0.167, 0.7261, 0.377]], "relaxed_in": "r²SCAN", "before_relaxation": {"source": "a guess, made by putting other elements into another crystal's structure, and relaxing or resizing it with learned potentials", "space_group": "Pnnm", "cell": {"a": 5.015, "b": 6.569, "c": 9.679}, "sites": [["Sr", "2a", 0, 0, 0], ["Sr", "4f", 0, 0.5, 0.1882], ["B", "4g", 0.4681, 0.2624, 0], ["O", "4g", 0.2657, 0.6856, 0], ["O", "8h", 0.1675, 0.7261, 0.3766]]}}, "values": {"formation_energy_eV_per_atom": -3.038, "energy_above_hull_meV_per_atom": 59, "cohesive_energy_eV_per_atom": 6.2, "band_gap_eV": 4.18, "gap_is_direct": true, "least_direct_gap_eV": 4.18, "density_g_per_cm3": 3.95, "volume_Å3_per_atom": 14.54, "magnetic_order": "none", "dimensions_of_bonding": 3, "is_polar": false, "nearest_neighbours_Å": {"B–O": 1.38, "Sr–O": 2.46}, "neighbours": {"Sr1": "6 O (2 at 2.46 and 4 at 2.53 Å)", "Sr2": "6 O (2 at 2.51, 2 at 2.53 and 2 at 2.57 Å) [SrO₆ octahedron, angles 80 to 113°]", "B": "3 O (1 at 1.38 and 2 at 1.39 Å)", "O1": "1 B at 1.38 Å and 3 Sr (1 at 2.46 and 2 at 2.57 Å)", "O2": "1 B at 1.39 Å and 3 Sr (1 at 2.51 and 2 at 2.53 Å)"}, "shortest_distances_of_other_pairs_Å": {"Sr–Sr": 3.65}, "lowest_mixture_of_other_formulas": [{"formula": "Sr2B2O5", "space_group": "P2_1/c", "share_of_atoms": 0.818, "formation_energy_eV_per_atom": -3.026, "structure_is_from": "the Materials Project"}, {"formula": "SrO", "space_group": "Fm-3m", "share_of_atoms": 0.182, "formation_energy_eV_per_atom": -2.976, "structure_is_from": "the Materials Project"}], "energy_above_that_mixture_meV_per_atom": -21}, "measured": ["Measured on Sr3B2O6 (R-3c): volume 13.48 Å³/atom (diffraction)."], "notes_on_the_results": {"notes": ["Through its 6 O, Sr1 shares edges with 4 Sr and 2 B, and corners with 4 Sr (Sr–O–Sr 103°) and 2 B. Through its 6 O, Sr2 shares edges with 3 Sr, and corners with 6 Sr (Sr–O–Sr 103 to 117°) and 6 B. Through its 3 O, B shares an edge with 1 Sr, and corners with 7 Sr.", "The crystal lies 59 meV per atom above another structure of this formula, a measured one (COD 1100067) in space group R-3c. That structure has a formation energy of −3.097 eV per atom and 13.5 Å³ per atom, and is listed with 22 atoms in its primitive cell. On its own mesh of k-points, that structure's gap is 5.2 eV in r²SCAN.", "The relaxed crystal is itself among the listed phases, one built by analogy with a form of Mg₃B₂O₆.", "No moments survive from a start with parallel spins.", "The band gap is direct, at Γ."]}, "run_times": {"relaxation_and_ground_state": ["The learned potential PET-MAD, first guess at the structure, which DFT may not use (22 atoms): 12 s on 4 vCPUs (AMD EPYC).", "r²SCAN single point, 2 runs (22 atoms): 20 s (36 k-points, spin-polarised) and 22 s (120 k-points) on 4 vCPUs (AMD EPYC).", "r²SCAN relaxation (22 atoms, 36 k-points, 5 steps): 10 s on 16 vCPUs (AMD EPYC).", "r²SCAN single point with band energies (22 atoms, 36 k-points, bands at 72 k-points): 11 s on 16 vCPUs (AMD EPYC).", "r²SCAN single point with band energies (22 atoms, 36 k-points, bands at 4 k-points): 10 s on 4 vCPUs (AMD EPYC).", "Together these used 9.9 vCPU-minutes."]}}